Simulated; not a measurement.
{"formula": "Pb2VO2F5", "space_group": "P-1", "property": "Seebeck coefficient against doping and temperature", "of": {"carriers": "holes"}, "method": {"name": "Boltzmann equation at a constant relaxation time, on HSE06's bands with spin–orbit coupling, as our own script fitted them to its levels and r²SCAN's", "program": "The DFT code and BoltzTraP2 26.3.1", "known_error": "In our only tests with gaps over 1 eV in r²SCAN, on three oxides and TiCoSb, whose gaps reach 2.2 eV, it fell short of all 14 measured coefficients, typically by a third."}, "notes": ["BoltzTraP2 interpolated the bands from 153 k-points that symmetry leaves distinct, and misses further points near the edges by about 1 meV.", "Each mass is that of one parabolic band with as many holes and the same conductivity or Seebeck coefficient.", "The values without an axis are for grains of all orientations side by side. In so low a symmetry the axes are the conductivity's principal ones, which are found anew at each doping and temperature.", "While one sign of carrier conducts, the coefficient depends on how the relaxation time changes with energy, and not on its length. The second set of values has scattering in proportion to the density of states, which in doped crystals missed measurements by more, nearly always falling short, and sometimes had the wrong sign.", "The highest power factor is sought among the dopings of 10¹⁷ to 10²¹ per cm³ that give the coefficient the carriers' own sign, and leave the Fermi level within 0.5 eV of the gap.", "Doping only moves the Fermi level in the static crystal's bands, which is crude at 10²¹ per cm³. Phonon drag and polarons are left out, and whether the crystal can be so doped or so heated isn't calculated.", "The remaining notes are on the crystal's structure and ground state.", "In our tests on thirteen oxides of pentavalent V, the gap in r²SCAN was from 13% narrower than the measured one to 30% wider, and more often wider."], "values": {"net_doping_per_cm3": [1e+18, 1e+19, 1e+20, 1e+21], "seebeck_coefficient_microvolt_per_K": {"300 K": [648, 450, 256, 84], "600 K": [720, 521, 324, 130], "900 K": [754, 556, 357, 160]}, "seebeck_coefficient_with_scattering_by_density_of_states_microvolt_per_K": {"300 K": [601, 404, 215, 81], "600 K": [695, 497, 301, 117], "900 K": [732, 534, 336, 140]}, "seebeck_coefficient_by_axis_microvolt_per_K": {"best conducting": {"300 K": [651, 453, 261, 89], "600 K": [726, 528, 330, 134], "900 K": [757, 558, 360, 160]}, "second": {"300 K": [636, 438, 242, 69], "600 K": [699, 501, 303, 110], "900 K": [730, 532, 333, 134]}, "third": {"300 K": [679, 481, 285, 98], "600 K": [748, 549, 351, 156], "900 K": [793, 594, 396, 203]}}, "conductivity_over_relaxation_time_1e18_per_ohm_m_s": {"300 K": [0.011, 0.11, 1.1, 9.7], "600 K": [0.0098, 0.098, 0.97, 9.1], "900 K": [0.0089, 0.089, 0.88, 8.2]}, "conductivity_over_relaxation_time_by_axis_1e18_per_ohm_m_s": {"best conducting": {"300 K": [0.017, 0.17, 1.6, 16], "600 K": [0.016, 0.16, 1.6, 15], "900 K": [0.015, 0.15, 1.4, 14]}, "second": {"300 K": [0.013, 0.12, 1.2, 9.1], "600 K": [0.0099, 0.098, 0.96, 8.0], "900 K": [0.008, 0.08, 0.79, 6.7]}, "third": {"300 K": [0.0034, 0.034, 0.35, 4.0], "600 K": [0.0038, 0.038, 0.38, 4.0], "900 K": [0.004, 0.04, 0.4, 4.1]}}, "fermi_level_below_the_valence_band_top_eV": {"300 K": [-0.13, -0.07, -0.01, 0.1], "600 K": [-0.32, -0.2, -0.07, 0.08], "900 K": [-0.52, -0.34, -0.16, 0.05]}, "conductivity_mass_in_electron_masses": {"300 K": [2.6, 2.6, 2.6, 2.9], "600 K": [2.9, 2.9, 2.9, 3.1], "900 K": [3.2, 3.2, 3.2, 3.4]}, "seebeck_mass_in_electron_masses": {"300 K": [3.3, 3.3, 3.3, 2.9], "600 K": [2.9, 2.9, 2.9, 2.5], "900 K": [2.5, 2.5, 2.5, 2.2]}, "highest_power_factor_over_relaxation_time_1e10_W_per_m_K2_s": {"300 K": 9.1, "600 K": 17, "900 K": 21}, "doping_at_that_power_factor_per_cm3": {"300 K": 4e+20, "600 K": 6e+20, "900 K": 8e+20}, "seebeck_coefficient_at_that_power_factor_microvolt_per_K": {"300 K": 154, "600 K": 175, "900 K": 180}, "gap_of_these_bands_eV": 3.83}, "structure": {"cell": {"a": 5.738, "b": 7.319, "c": 8.232, "alpha": 100.53, "beta": 109.45, "gamma": 109.98}, "sites": [["Pb", "2i", 0.0133, 0.241, 0.3899], ["Pb", "2i", 0.2976, 0.7892, 0.2382], ["V", "2i", 0.3907, 0.3091, 0.0929], ["O", "2i", 0.0855, 0.2336, 0.0904], ["O", "2i", 0.4697, 0.8236, 0.8021], ["F", "2i", 0.1405, 0.5981, 0.4105], ["F", "2i", 0.2678, 0.015, 0.4959], ["F", "2i", 0.2715, 0.149, 0.851], ["F", "2i", 0.2863, 0.5225, 0.9563], ["F", "2i", 0.452, 0.4489, 0.703]], "relaxed_in": "r²SCAN", "starting_structure": "a measured one from the Crystallography Open Database"}, "ground_state": {"method": "r²SCAN", "program": "dft", "energy_above_hull_meV_per_atom": 0, "magnetic_order": "none"}, "notes_on_the_results": {"notes": ["The bands are r²SCAN's, corrected by a fit to HSE06's own levels at 40 k-points. Near the edges the fit misses a point that is left out of it by about 4 meV, on average.", "The bands have a gap of 3.83 eV, against a gap of 2.77 eV in r²SCAN with spin–orbit coupling.", "Within 0.3 eV of their top, the valence bands have maxima at the zone-boundary point k = (0, 0, 0.5) (one valley) and at the zone-boundary point k = (0, 0.5, 0) (one valley, 0.25 eV lower). Here k is in the reciprocal axes of the conventional cell. Valleys with a barrier of under 15 meV between them count as one."]}, "run_times": {"this_property": ["r²SCAN+SOC single point with band energies, 4 runs (20 atoms, 36 k-points): from 27 s (bands at 10 k-points) to 76 s (bands at 85 k-points) on 16 vCPUs, summing to 3.1 min.", "Gaussian-process model of a hybrid's correction to the bands, 3 runs: 1 s each on 4 vCPUs (AMD EPYC), summing to 3 s.", "HSE06+SOC single point with band energies, 4 runs (20 atoms, 18 k-points, light settings): from 1.7 min (bands at 6 k-points) to 2.5 min (bands at 9 k-points) on 32 vCPUs (Intel Xeon), summing to 8.2 min.", "BoltzTraP2, band interpolation and Boltzmann transport (20 atoms, 11 bands, 153 irreducible k-points): 4 s on 4 vCPUs (AMD EPYC).", "BoltzTraP2, band interpolation and search for valleys (20 atoms, 11 bands, 153 irreducible k-points): 2 s on 4 vCPUs (AMD EPYC).", "Together these used 5.2 vCPU-hours."]}}